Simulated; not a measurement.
{"formula": "Ti4InN", "space_group": "Cmcm", "property": "electric field gradients and quadrupole couplings", "method": {"name": "r²SCAN", "program": "dft", "known_error": "In our tests on 74 crystals, none a known magnet or with a U, 83 quadrupole couplings lay typically 10% from the measured ones, but small ones can be far off, and in four salts with nearly degenerate d orbitals Fe's Mössbauer splittings were mostly 1.6 to 3 times too large."}, "notes": ["The gradients are for atoms at rest. Vzz is the tensor's principal value of largest size. A coupling is the size of eQVzz/h, for the isotope's tabulated quadrupole moment Q (Stone, IAEA, INDC(NDS)-0833, 2021). A site's number counts its element's sites in the structure's order.", "Spin–orbit coupling is left out, which can move the gradients at and beside In. In our tests it moved some heavy elements' by next to nothing, and Bi's in Bi₂Se₃ by over half.", "The gradients are those of the magnetic state, whose order, uneven filling of the orbitals or slight distortion can give a site a gradient or an asymmetry that the structure's symmetry forbids. Where it makes a site's atoms differ, the largest is given. An NQR line leaves out the hyperfine field of that order, which would split it."], "caution": "Some of these results are doubtful; see the notes after them.", "structure": {"cell": {"a": 4.417, "b": 14.23, "c": 5.828}, "sites": [["Ti", "4a", 0, 0, 0], ["Ti", "4c", 0, 0.395, 0.25], ["Ti", "8f", 0, 0.2013, 0.5042], ["In", "4c", 0, 0.608, 0.25], ["N", "4c", 0, 0.8997, 0.25]], "relaxed_in": "r²SCAN", "starting_structure": "a calculated one from the Alexandria database"}, "values": {"sites": {"Ti1": {"Vzz_1e21_V_per_m2": -9.86, "asymmetry": 0.04, "isotope": "49Ti", "quadrupole_coupling_size_MHz": 58.9, "highest_NQR_line_MHz": 12.6}, "Ti2": {"Vzz_1e21_V_per_m2": -3.45, "asymmetry": 0.19, "isotope": "49Ti", "quadrupole_coupling_size_MHz": 20.6, "highest_NQR_line_MHz": 4.4}, "Ti3": {"Vzz_1e21_V_per_m2": -7.09, "asymmetry": 0.19, "isotope": "49Ti", "quadrupole_coupling_size_MHz": 42.3, "highest_NQR_line_MHz": 9.04}, "In": {"Vzz_1e21_V_per_m2": -3.04, "asymmetry": 0.43, "Vzz_axis": "along c (towards a neighbouring Ti)", "isotope": "115In", "quadrupole_coupling_size_MHz": 56.8, "highest_NQR_line_MHz": 9.33}, "N": {"Vzz_1e21_V_per_m2": 2.05, "asymmetry": 0.06, "isotope": "14N", "quadrupole_coupling_size_MHz": 1.01, "highest_NQR_line_MHz": 0.776}}}, "ground_state": {"method": "r²SCAN", "program": "dft", "energy_above_hull_meV_per_atom": 66, "magnetic_order": "ferrimagnetic", "kind_of_order_is_decided_in_this_method": false}, "notes_on_the_results": {"notes": ["By Löwdin's projections, In's p orbital along the axis of Vzz holds 0.97 electrons, and the two across it 0.97 each on average. These counts move charge from anions to cations, so they compare only between sites with like neighbours, and to about 0.03 electron. In our tests an imbalance of under 0.2 electron followed the gradient poorly.", "At Ti1, Ti2, Ti3 and N, a coarser mesh of k-points may change the gradient by up to a quarter, or by 0.04 × 10²¹ V/m² where it is small.", "The remaining notes are on the crystal's structure and ground state.", "DFT often gives a metal weak moments that the real one lacks, so this one's may not be real."]}, "run_times": {"this_property": ["r²SCAN single point with electric field gradients, 2 runs (12 atoms, spin-polarised): 35 s (480 k-points) and 66 s (1,050 k-points) on 16 vCPUs (AMD EPYC).", "r²SCAN single point (12 atoms, 480 k-points, spin-polarised): 28 s on 16 vCPUs (AMD EPYC).", "Together these used 34 vCPU-minutes."]}}